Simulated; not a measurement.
{"material": "amorphous Ge₃₈Sn₅Se₅₇", "nominal_atomic_percent": {"Ge": 38.0, "Se": 57.0, "Sn": 5.0}, "how_its_cells_were_made": "A learned potential (a NEP) cooled 6 melts of about 100 atoms (starting temperature 1200 K) at 0.7 K/ps, under 0.3 GPa, and another, PET-MAD, annealed them. VASP, in r²SCAN+rVV10 without spin, then relaxed each glass's atoms and volume at 0 K. The melts were cooled under a load, which was chosen to bring six trial glasses near their measured densities. So fast a quench leaves more disorder than a real glass has, and the composition may really crystallise or unmix.", "cells": 6, "density": {"method": "The volume that VASP's r²SCAN+rVV10 gave after the learned potential's quench.", "known_error": "It was about 4% under the measured density in 32 chalcogenide glasses and films.", "g_per_cm3": 4.69}, "thermal_conductivity": {"method": "Calculated by the harmonic theory of Allen and Feldman, in r²SCAN+rVV10 without spin, by our plane-wave PAW DFT code. That relaxed each cell's atoms again at its volume, to 0.003 eV/Å, and found its force constants by perturbation theory, at 300 eV and Γ. They were interpolated to 4×4×4 wavevectors, with the long-ranged forces of the Born charges. A mode's diffusivity sums its couplings to the others by the heat flux, and we gave that sum's delta function a Gaussian's standard deviation of 0.39 to 0.41 meV, which is four spacings of the lower half of the modes. The modes have Bose–Einstein statistics, and the structure is frozen at every temperature. Anharmonicity, the long free paths of sound waves, any electrons' heat and a film's interfaces are left out.", "known_error": "It usually reads low, and it failed its check on changes. For about 35 chalcogenide glasses and films at room temperature, it gave a median of about 0.75 of the measured value, and 0.6 to 1.15 for eight in ten. Most bulk selenides read about 0.7, as did Ge₂Sb₂Te₅, the best-measured film, while one laboratory's films and two Te-rich glasses mostly read high. It followed the changes among bulk Ge–Ga–Se glasses, but among like tellurides it did worse than assuming none. Other temperatures are unchecked, and many such glasses soften or crystallise below 600 K.", "numerical_tests": "In tests on about ten chalcogenide cells, another k-point moved the value at 300 K by up to 4%, and the recommended 500 eV by about 1% at most. Leaving out the Born charges' forces lowered it by 2 to 6%. VASP's force constants, with our own sum, gave 7% more in one cell. Twice the atoms moved GeSe₂'s by −1 ± 3%.", "at_300_k_w_per_m_k": 0.181, "its_standard_error_over_the_cells": 0.004, "by_cell_at_300_k_w_per_m_k": {"1": 0.185, "2": 0.171, "3": 0.173, "4": 0.189, "5": 0.175, "6": 0.192}, "thermal_diffusivity_at_300_k_mm2_per_s": 0.128, "by_temperature_w_per_m_k": {"100 K": 0.161, "150 K": 0.172, "200 K": 0.177, "250 K": 0.179, "300 K": 0.181, "400 K": 0.182, "500 K": 0.183, "600 K": 0.183}}, "minimum_thermal_conductivity": {"method": "Cahill and Pohl's formula, for comparison, with the speeds of sound from Voigt's averages of VASP's r²SCAN+rVV10 elastic constants. For those a learned potential proposed how the ions follow a strain.", "known_error": "It reads high. For about 35 chalcogenides, the value at 300 K was a median 1.3 times the measured one, and 1.1 to 2.1 for eight in ten. Such cells' Young's moduli average about 14% under the measured ones, so the speeds are probably a little low.", "longitudinal_and_transverse_speeds_km_per_s": [2.56, 1.38], "at_300_k_w_per_m_k": 0.32, "at_high_temperature_w_per_m_k": 0.32}, "thermodynamics": {"method": "Our harmonic sums over the same r²SCAN+rVV10 modes of our DFT code, at constant volume.", "known_error": "They weren't checked against measurements. They leave out anharmonicity, expansion, the glass transition and the configurational entropy.", "heat_capacity_j_per_g_k": {"100 K": 0.223, "150 K": 0.265, "200 K": 0.285, "250 K": 0.296, "300 K": 0.302, "400 K": 0.309, "500 K": 0.312, "600 K": 0.314}, "vibrational_entropy_at_300_k_j_per_k_and_mole_of_atoms": 40.8, "zero_point_energy_mev_per_atom": 26.2}, "vibrations": {"method": "Our sums over the same harmonic r²SCAN+rVV10 modes and Allen–Feldman diffusivities of our DFT code, with the cells pooled. A participation ratio is 1 where all atoms share a mode's energy equally.", "known_error": "They weren't checked against measurements. In four cells of various glasses, VASP's wavenumbers agreed within about 5 cm⁻¹ (root mean square). So small a cell describes the lowest band poorly, and overstates a localised mode's participation ratio.", "columns": ["per cent of the modes", "their mean diffusivity in mm²/s", "per cent of the conductivity at 300 K", "their mean participation ratio at Γ", "per cent of the infrared intensity at Γ, by the Born charges of every cell"], "by_wavenumber_per_cm": {"0 to 20": [1.7, 0.579, 8.2, 0.31, 0.2], "20 to 40": [7.2, 0.34, 20.1, 0.44, 1.7], "40 to 60": [10.0, 0.239, 19.6, 0.46, 3.1], "60 to 80": [11.4, 0.181, 16.8, 0.47, 4.2], "80 to 100": [10.8, 0.14, 12.3, 0.47, 5.0], "100 to 120": [8.6, 0.109, 7.5, 0.41, 5.1], "120 to 140": [6.1, 0.069, 3.4, 0.3, 5.7], "140 to 160": [4.9, 0.054, 2.1, 0.2, 9.0], "160 to 180": [5.1, 0.043, 1.7, 0.17, 10.2], "180 to 200": [6.8, 0.048, 2.5, 0.22, 10.6], "200 to 220": [6.6, 0.04, 2.0, 0.18, 9.5], "220 to 240": [3.8, 0.031, 0.9, 0.12, 7.8], "240 to 260": [4.2, 0.029, 0.9, 0.11, 8.6], "260 to 280": [4.9, 0.024, 0.8, 0.12, 7.8], "280 to 300": [4.7, 0.023, 0.8, 0.1, 6.8], "300 to 320": [2.9, 0.02, 0.4, 0.08, 4.5], "320 to 340": [0.3, 0.006, 0.0, 0.04, 0.4]}}, "dielectric_response": {"method": "Perturbation theory in r²SCAN+rVV10 by our DFT code, on one shifted k-point, with the ions' part from the harmonic modes at Γ. One soft mode can dominate that part in a cell, so these are medians over every cell.", "known_error": "These weren't checked against measurements, and defect levels in a quenched cell's gap can inflate them. In 99 chalcogenide cells the electronic constant was a median 6% above that of a method in VASP, and the static one 9%. In cells 1, 3, 4 and 6, the program warned that the k-points may be too few for this response.", "electronic_dielectric_constant": 9.31, "static_dielectric_constant": 19.4, "mean_born_charges_e": {"Ge": 2.29, "Se": -1.81, "Sn": 3.18}}, "run_times": ["r²SCAN+rVV10 relaxation, perturbation theory with a field and Allen–Feldman sums in our DFT code, 6 runs (100 atoms): 865 to 1,029 s each on 16 vCPUs (AMD EPYC)."]}